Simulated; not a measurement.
{"formula": "C6H11AlCl2O", "space_group": "P-1", "property": "effective masses", "method": {"name": "r²SCAN+rVV10 without spin–orbit coupling or phonons, as the bare bands' conductivity masses, averaged over each edge's carriers at 300 K", "program": "The DFT code and BoltzTraP2 26.3.1"}, "notes": ["A carrier's mass is the harmonic mean over directions.", "The distance to the next band is the least at one k-point, among the states within 0.1 eV of the edge.", "Values are capped at 50 mₑ. A heavier mass is only rough, and the interpolation's noise can make it far too light.", "The calculated cell is nearly 2 copies of a smaller one. That folds the bands, so the next band can be the same one, brought from another wavevector.", "The remaining notes are on the crystal's structure and ground state.", "In a crystal of molecules, the gap in r²SCAN+rVV10 was typically 35 to 45% narrower than by G₀W₀ in our tests."], "caution": "Some of these results are doubtful; see the notes after them.", "structure": {"cell": {"a": 6.497, "b": 8.473, "c": 8.672, "alpha": 100.66, "beta": 111.24, "gamma": 98.66}, "sites": [["Al", "2i", 0.1331, 0.1359, 0.1305], ["H", "2i", 0.0306, 0.6614, 0.4971], ["H", "2i", 0.0271, 0.7041, 0.2201], ["H", "2i", 0.107, 0.1773, 0.4822], ["H", "2i", 0.1629, 0.889, 0.3839], ["H", "2i", 0.1898, 0.0095, 0.7129], ["H", "2i", 0.3089, 0.5013, 0.7614], ["H", "2i", 0.3899, 0.4417, 0.5908], ["H", "2i", 0.3435, 0.6066, 0.1379], ["H", "2i", 0.3824, 0.332, 0.9934], ["H", "2i", 0.4797, 0.7906, 0.3009], ["H", "2i", 0.5191, 0.168, 0.9745], ["C", "2i", -0.0009, 0.8005, 0.3084], ["C", "2i", 0.0916, 0.2764, 0.5758], ["C", "2i", 0.1704, 0.1153, 0.7959], ["C", "2i", 0.3251, 0.3943, 0.6776], ["C", "2i", 0.4006, 0.2326, 0.9012], ["C", "2i", 0.4913, 0.308, 0.7845], ["O", "2i", 0.0836, 0.0466, 0.9103], ["Cl", "2i", 0.026, 0.3567, 0.1684], ["Cl", "2i", 0.4563, 0.1442, 0.3144]], "relaxed_in": "r²SCAN+rVV10", "starting_structure": "a measured one from the Crystallography Open Database"}, "values": {"electron_mass_mₑ": 1.7, "electron_masses_by_direction_mₑ": {"at 17° from the normal to the bc plane": 0.89, "at 24° from [1−10]": 2.3, "at 12° from [11−1]": 6.0}, "electron_density_of_states_mass_mₑ": 2.9, "effective_density_of_conduction_states_at_300_K_per_cm3": 1.3e+20, "distance_to_the_next_conduction_band_eV": 0.32, "hole_mass_mₑ": 4.9, "hole_masses_by_direction_mₑ": {"at 16° from [101]": 3.3, "at 26° from [110]": 3.4, "at 21° from [011]": "over 50"}, "hole_density_of_states_mass_mₑ": 9.3, "effective_density_of_valence_states_at_300_K_per_cm3": 7.1e+20, "distance_to_the_next_valence_band_eV": 0.06}, "ground_state": {"method": "r²SCAN+rVV10", "program": "dft", "energy_above_hull_meV_per_atom": 59, "magnetic_order": "none"}, "notes_on_the_results": {"notes": ["Holes: 3.28 mₑ at 16° from [101], 3.42 at 26° from [110] and 59 at 21° from [011], with a harmonic mean of 4.88. Their density-of-states mass, with all bands and valleys, is 9.29 mₑ. At the edge's own wavevector, the next band lies 0.20 eV lower. Among the states within 0.1 eV of the edge, that vertical distance falls to about 0.06 eV."], "on_the_method": {"known_error": "We have no test on crystals of molecules or on bands as narrow as its holes', whose masses depend strongly on the functional, and whose real carriers often hop as small polarons."}}, "run_times": {"this_property": ["r²SCAN+rVV10 single point with band energies, 6 runs (42 atoms, 36 k-points): from 14 s (bands at 2 k-points) to 39 s (bands at 300 k-points) on 16 vCPUs, summing to 2.4 min.", "BoltzTraP2, band interpolation and Boltzmann transport (42 atoms, 6 bands, 595 irreducible k-points): 7 s on 4 vCPUs (AMD EPYC).", "Together these used 38 vCPU-minutes."]}}